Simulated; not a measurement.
{"formula": "C12H12CaN2O8", "space_group": "P2_1/c", "property": "point defect", "of": {"defect": "Cl on O's site", "site": ["O", "4e", 0.2962, 0.5661, 0.5414]}, "method": {"name": "DD-RSH-CAM supercell at one k-point, with the atoms held where r²SCAN+rVV10 left them after a search in PBEsol, and corrected for its size", "program": "VASP 6.6.1, with our DFT code for the band gap and the permittivities, and pydefect 0.10.1 for the correction", "known_error": "Seventeen donors' levels were 0.19 eV from measured ones on average, but the six deeper than 0.1 eV were 0.4 off and the worst 1.7."}, "notes": ["Charges from +1 to −1 were calculated, in a supercell of 140 atoms whose images lie 11.2 Å apart. There, at one mean-value k-point, away from Γ, VASP relaxed 13 defect structures with PBEsol, and then, with r²SCAN+rVV10, the best at each charge that the defect held. A relaxation stops, often at its first step in the second functional, once it is predicted to gain under 4 meV more in the first or 8 meV in the second, and that gain is counted. One that runs out of steps may have up to 50 meV left. The size correction (after Kumagai and Oba) uses a static permittivity of 3.4 to 5.4 by axis. Of three sites it is on the one that is lowest at a charge of +1, by 0.74 and 0.92 eV in PBEsol. Its other charges were started only there, and on another site its levels may differ. Of the four sites that O has, only three were calculated.", "The remaining notes are on the crystal's structure and ground state.", "The gap in r²SCAN+rVV10 is typically 20 to 30% too narrow, by our tests."], "caution": "Some of these results are doubtful; see the notes after them.", "structure": {"cell": {"a": 7.77, "b": 9.825, "c": 8.766, "beta": 94.91}, "sites": [["Ca", "2a", 0, 0, 0], ["C", "4e", 0.0897, 0.2065, 0.3138], ["C", "4e", 0.1868, 0.5147, 0.9429], ["C", "4e", 0.1997, 0.1265, 0.4317], ["C", "4e", 0.2775, 0.5825, 0.0618], ["C", "4e", 0.3117, 0.194, 0.5384], ["C", "4e", 0.4025, 0.1232, 0.6541], ["O", "4e", 0.018, 0.1435, 0.2015], ["O", "4e", 0.0753, 0.1681, 0.8372], ["O", "4e", 0.2962, 0.5661, 0.5414], ["O", "4e", 0.4643, 0.5794, 0.2809], ["N", "4e", 0.3818, 0.5131, 0.1665], ["H", "4e", 0.1031, 0.5725, 0.8611], ["H", "4e", 0.2718, 0.6913, 0.0805], ["H", "4e", 0.3266, 0.1968, 0.0331], ["H", "4e", 0.3515, 0.5767, 0.4452], ["H", "4e", 0.38, 0.5162, 0.6113], ["H", "4e", 0.4903, 0.1707, 0.7405]], "relaxed_in": "r²SCAN+rVV10", "starting_structure": "a measured one from the Crystallography Open Database"}, "values": {"stable_charges": null, "transition_levels": null}, "ground_state": {"method": "r²SCAN+rVV10", "program": "our DFT code", "energy_above_hull_meV_per_atom": 266, "magnetic_order": "none"}, "notes_on_the_results": {"notes": ["VASP then ran DD-RSH-CAM on two of the defect's structures and on the perfect cell, with the atoms held. Those are the states that were stable in r²SCAN or might become so, and the hybrid hasn't tested any other charge. The valence-band top is the perfect cell's highest level, moved by r²SCAN's step from its k-point to the true top, and the gap of 5.8 eV is DD-RSH-CAM's by our DFT code. DD-RSH-CAM's share of exact exchange falls from 100% at short range to 35% at long range, which is the inverse of the crystal's electronic permittivity, and is half way between at 0.4 Å.", "Its levels in DD-RSH-CAM aren't settled, since at a charge of −1 a carrier has a wide orbital, which in so small a cell gains up to 0.6 eV too much by exchange with itself.", "Counting from the valence-band top, the study from r²SCAN+rVV10's energies, in HSE06's gap of 3.9 eV, has (+1/−1) unsettled at 3.57 eV. Not all of that study's levels are settled.", "These further numbers aren't settled. By DD-RSH-CAM's own states, at +1 and −1, (+1/−1) lies 0.96 eV below the conduction-band bottom. The energy of an electron in a wide orbital depends on the cell. At its one k-point, the perfect crystal's lowest empty level lies 0.03 eV above the conduction-band bottom, and the electron gains up to 0.56 eV by exchange with itself."]}, "run_times": {"this_property": ["Our DFT code, r²SCAN DFPT permittivity and Born charges with their ground state (70 atoms, 16 k-points, further k-points of its own for the field's response): 34 s on 16 vCPUs (Intel Xeon).", "Our DFT code, RPA@r²SCAN dielectric matrix at one q-point with its ground state (70 atoms, 1 k-point, 2,782 empty bands, 100 eV screening cutoff): 3.3 min on 16 vCPUs (Intel Xeon).", "Our DFT code, DD-RSH-CAM single point (70 atoms, 8 k-points): 2.2 min on 32 vCPUs (Intel Xeon).", "Our DFT code, DD-RSH-CAM's screened stand-in single point with band energies (70 atoms, 8 k-points, bands at 3 k-points): 4.3 min on 32 vCPUs (Intel Xeon).", "Our DFT code, r²SCAN single point, 2 runs (70 atoms): 8 s (16 k-points) and 21 s (60 k-points) on 16 vCPUs (AMD EPYC).", "Our DFT code, r²SCAN single point with band energies, 4 runs (70 atoms): from 15 s (16 k-points, bands at 26 k-points) to 30 s (16 k-points, bands at 69 k-points) on 16 vCPUs, summing to 82 s.", "Our DFT code, HSE06 single point with band energies (70 atoms, 8 k-points, bands at 3 k-points): 2.9 min on 32 vCPUs (Intel Xeon).", "Our DFT code, r²SCAN DFPT Γ-point phonons, permittivity and Born charges with their ground state (70 atoms, 16 k-points, further k-points of its own for the field's response): 5.0 min on 16 vCPUs (Intel Xeon).", "pydefect, finite-size charge corrections, 25 runs: 2 to 6 s each on 4 vCPUs, summing to 83 s.", "Its runs, timed or not, include those on the perfect crystal, and the semilocal search for the defect's structures."]}}